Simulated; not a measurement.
{"material": "amorphous SiO₂/largely crystalline HfO₂ with an oxide layer of Pa", "family": "dipole layers between amorphous silica and largely crystalline hafnia", "design": {"dopant": "Pa", "codopant": null, "share": 50}, "added_cations_1e14_per_cm2": {"Pa": 7.26}, "method": "Learned potentials made this structure. NEP89 quenched the two films, and PET-MAD relaxed them, and then, with every mass set to 25 u, melted the middle of the stack at 5000 K, held it at 3200 K for 4.5 ps, cooled it to 1400 K in 9 ps and then to 100 K, and relaxed it. r²SCAN at 500 eV (PAW, Γ point, dipole correction) then relaxed it for up to 12 steps, towards 0.12 eV/Å. Atoms tagged 0 stayed where the potentials put them, and those tagged 2 moved as one body. The undoped stacks' and crystalline oxides' values were calculated beforehand in the DFT code, with the same PAW files. A threshold shift is the vacuum step of a blank, which is the same stack with a layer of HfO₂, less this stack's.", "check_against_measurements": "This method missed its check: for six elements, differences between mean shifts were 0.32 V off, where 0.25 was allowed and predicting no change gives 0.44. That supports a large change's direction, and not its size. The other quantities are unchecked. No measured shift was compared for Pa.", "limits": "There is no silicon channel, gate metal or fixed charge, and the layer was put at the interface by hand. The potentials have no explicit long-range electrostatics. PET-MAD's energies favour large dipoles more than r²SCAN's do, so it probably exaggerates differences between layers. The slab's free faces can set its gap. The melt's height is fixed by an assumed volume for each oxide, which the added thickness mostly repeats.", "note": "This is one small glass. Its step scatters from glass to glass by 0.6 to 1.2 V, depending on the layer, so only the mean of many is a prediction. A state's shares are as the DFT code divides it among the atoms, and another division would give other shares.", "zero_of_the_shifts": "The blank only adds HfO₂ to HfO₂, which should shift nothing, yet its vacuum step lies 0.26 ± 0.05 V from that of the stack with no layer, for an unknown cause. So the zero of these shifts is unsure by about that much, and those from the blank were mostly more negative than the measured ones.", "threshold_shift_of_all_cells_V": {"mean": -0.263, "standard_error": 0.056, "cells": 127, "mean_from_the_stack_with_no_layer": 0.001}, "r2SCAN": {"vacuum_step_hafnia_less_silica_eV": -1.243, "slab_gap_eV": 3.188, "highest_filled_state_shares": {"Si": 0.01, "O": 0.9, "Hf": 0.01, "Pa": 0.08}, "lowest_empty_state_shares": {"Si": 0.0, "O": 0.12, "Hf": 0.0, "Pa": 0.87}, "threshold_shift_V": -0.674, "largest_force_left_eV_per_angstrom": 0.22, "dopants": {"Pa": {"effective_coordination_number": 5.44, "oxygen_bond_angstrom": 2.165, "share_of_its_oxygens_on_Si": 0.22, "share_of_its_oxygens_on_Hf": 0.37}}, "Si_O_Si_bridges": 45, "oxygens_on_one_Si": 6, "O_O_bonds": 0}, "structure_from_the_learned_potentials": {"cell_angstrom": [10.5, 10.5, 30.0], "elements": "Si Si O O Si O Si O O O O O Si O O O Si O O O O Si O O Si O O O O O Si O O O O O O Si O O Si O O O Si O O O O O O Si O Si O O O Si O Si Si O Si Si Si Si Si O Si O Si O O O O Hf O Hf O O Hf O O Hf Hf Hf O Hf Hf O Hf O O O O O O O O Hf Hf O O O Hf Hf O Hf O O O O O Hf O O Hf Hf O O O Hf O O O O O Hf O O O Hf Hf O O O O Hf Hf Hf O O O O O O Pa Pa O O Pa O Pa O O O O Pa O O O O Pa O O O O O Pa O Pa O", "tags": "1110110010101001010011110011100110001110111001110010000001111010000001102221222211111211211112222121222122122211211222111121112111222122112121211111111111111111111111111111", "positions_angstrom": [[10.162, 7.038, 13.106], [0.442, 5.977, 10.61], [9.783, 7.089, 10.216], [8.092, 8.083, 7.952], [0.277, 3.074, 9.229], [8.578, 7.068, 13.518], [3.524, 4.917, 7.977], [3.116, 3.634, 7.033], [1.759, 9.534, 10.78], [4.098, 6.416, 5.486], [4.274, 3.076, 11.592], [0.769, 2.7, 6.056], [1.538, 9.055, 12.365], [2.774, 8.664, 6.455], [2.64, 6.227, 7.618], [7.737, 1.732, 9.883], [5.498, 5.743, 6.118], [0.484, 4.612, 9.734], [1.29, 6.825, 5.53], [4.812, 10.078, 6.05], [3.957, 8.247, 10.314], [4.448, 4.472, 10.781], [1.9, 6.617, 10.413], [3.692, 0.456, 10.962], [6.309, 0.128, 6.244], [5.06, 5.32, 7.624], [5.988, 6.891, 13.774], [4.056, 5.791, 11.692], [3.442, 4.491, 9.518], [6.863, 2.955, 7.687], [2.055, 2.389, 7.013], [5.252, 1.883, 9.586], [2.688, 7.86, 12.571], [10.346, 6.828, 7.871], [1.585, 2.335, 8.571], [8.13, 5.674, 8.965], [1.603, 9.898, 13.72], [6.156, 10.297, 13.337], [5.803, 0.93, 12.195], [6.619, 6.899, 6.062], [8.658, 2.496, 10.995], [10.195, 2.272, 10.487], [7.219, 6.613, 11.351], [3.594, 10.123, 8.485], [2.75, 7.057, 6.225], [0.109, 5.748, 12.201], [5.942, 4.66, 10.232], [4.932, 9.7, 14.232], [6.418, 1.572, 5.484], [9.166, 7.465, 5.63], [8.595, 1.999, 12.51], [3.431, 10.082, 6.878], [10.021, 4.987, 6.119], [7.791, 7.989, 6.344], [2.642, 0.963, 6.514], [6.151, 4.342, 5.51], [6.517, 0.387, 7.829], [3.192, 7.119, 11.232], [0.051, 8.385, 12.304], [3.23, 9.716, 10.05], [4.795, 1.595, 11.122], [9.66, 3.036, 8.04], [7.414, 5.287, 10.4], [9.029, 7.041, 8.791], [10.364, 6.546, 6.26], [6.956, 3.012, 6.054], [6.589, 1.735, 8.714], [8.534, 3.008, 5.657], [9.867, 3.431, 6.465], [8.316, 4.102, 11.027], [7.138, 7.419, 12.778], [7.341, 9.453, 5.791], [6.021, 7.456, 24.509], [8.413, 9.204, 22.502], [3.213, 0.455, 24.457], [5.469, 3.891, 19.025], [5.692, 2.205, 22.698], [9.83, 0.452, 22.987], [6.02, 0.456, 24.51], [3.164, 9.206, 22.5], [0.405, 7.522, 19.182], [9.646, 2.243, 18.992], [1.8, 3.89, 20.47], [2.913, 2.132, 20.398], [0.291, 3.991, 19.15], [7.165, 9.204, 24.087], [9.583, 7.444, 20.833], [8.15, 2.274, 20.345], [4.579, 7.455, 22.983], [7.029, 4.063, 20.399], [2.94, 9.214, 20.369], [1.72, 1.897, 18.61], [0.604, 2.289, 14.715], [5.692, 5.704, 22.697], [3.163, 2.206, 22.5], [0.771, 0.452, 24.513], [3.163, 5.708, 22.501], [9.542, 9.182, 18.921], [8.461, 3.956, 24.461], [8.205, 5.765, 20.331], [1.916, 5.702, 24.088], [6.02, 3.956, 24.511], [0.441, 9.204, 22.7], [1.526, 9.265, 18.909], [7.166, 5.704, 24.088], [1.916, 2.203, 24.088], [6.608, 5.264, 15.805], [7.165, 2.204, 24.088], [0.771, 3.953, 24.516], [3.212, 3.955, 24.456], [7.038, 7.438, 20.648], [4.332, 7.507, 20.799], [8.413, 2.206, 22.503], [5.646, 7.491, 19.116], [3.386, 7.178, 15.656], [3.213, 7.456, 24.459], [9.829, 7.453, 22.988], [4.58, 3.956, 22.983], [4.325, 0.368, 20.79], [5.785, 7.771, 16.859], [1.831, 7.419, 20.616], [2.992, 5.699, 20.331], [0.441, 5.703, 22.701], [4.305, 3.956, 20.809], [1.64, 5.723, 18.683], [2.621, 4.586, 15.292], [0.44, 2.203, 22.703], [5.646, 0.486, 19.121], [9.508, 10.207, 14.335], [4.207, 9.134, 18.685], [0.773, 7.453, 24.512], [1.918, 9.202, 24.087], [9.829, 3.953, 22.989], [9.553, 0.437, 20.845], [8.462, 7.455, 24.462], [8.462, 0.454, 24.46], [7.063, 0.537, 20.624], [8.164, 9.23, 20.402], [4.58, 0.456, 22.985], [0.269, 0.4, 19.174], [5.691, 9.206, 22.697], [7.026, 5.999, 18.545], [8.413, 5.707, 22.503], [6.758, 9.243, 18.918], [5.436, 0.405, 16.998], [9.642, 5.731, 18.838], [1.08, 5.679, 16.199], [9.045, 1.695, 14.597], [4.303, 2.17, 18.969], [4.431, 5.743, 18.914], [4.575, 5.563, 14.877], [0.672, 3.722, 17.126], [4.281, 9.172, 16.235], [3.653, 1.818, 15.374], [5.224, 3.812, 14.162], [2.389, 10.117, 16.29], [1.75, 0.472, 20.687], [7.82, 6.677, 16.369], [7.79, 2.767, 15.835], [4.939, 3.81, 16.995], [9.548, 5.438, 15.856], [6.95, 0.727, 14.435], [5.688, 2.305, 15.761], [0.742, 7.635, 17.069], [6.954, 9.043, 12.629], [0.026, 0.594, 16.815], [0.549, 7.131, 14.464], [9.535, 4.022, 20.845], [1.829, 1.965, 16.369], [6.788, 2.203, 18.714], [0.378, 9.25, 15.571], [8.829, 8.37, 16.235]]}, "structure_after_r2SCAN": {"cell_angstrom": [10.5, 10.5, 30.0], "elements": "Si Si O O Si O Si O O O O O Si O O O Si O O O O Si O O Si O O O O O Si O O O O O O Si O O Si O O O Si O O O O O O Si O Si O O O Si O Si Si O Si Si Si Si Si O Si O Si O O O O Hf O Hf O O Hf O O Hf Hf Hf O Hf Hf O Hf O O O O O O O O Hf Hf O O O Hf Hf O Hf O O O O O Hf O O Hf Hf O O O Hf O O O O O Hf O O O Hf Hf O O O O Hf Hf Hf O O O O O O Pa Pa O O Pa O Pa O O O O Pa O O O O Pa O O O O O Pa O Pa O", "tags": "1110110010101001010011110011100110001110111001110010000001111010000001102221222211111211211112222121222122122211211222111121112111222122112121211111111111111111111111111111", "positions_angstrom": [[10.238, 7.043, 13.059], [0.491, 6.005, 10.554], [9.804, 7.103, 10.204], [8.092, 8.083, 7.952], [0.296, 3.099, 9.209], [8.661, 7.005, 13.428], [3.524, 4.917, 7.977], [3.116, 3.634, 7.033], [1.77, 9.561, 10.723], [4.098, 6.416, 5.486], [4.329, 3.074, 11.616], [0.769, 2.7, 6.056], [1.57, 9.061, 12.288], [2.774, 8.664, 6.455], [2.64, 6.227, 7.618], [7.765, 1.728, 9.84], [5.498, 5.743, 6.118], [0.512, 4.64, 9.681], [1.29, 6.825, 5.53], [4.812, 10.078, 6.05], [4.003, 8.276, 10.293], [4.469, 4.461, 10.767], [1.937, 6.661, 10.334], [3.713, 0.457, 10.986], [6.309, 0.128, 6.244], [5.06, 5.32, 7.624], [5.981, 6.846, 13.669], [4.089, 5.809, 11.603], [3.456, 4.444, 9.505], [6.863, 2.955, 7.687], [2.055, 2.389, 7.013], [5.261, 1.873, 9.594], [2.701, 7.873, 12.504], [10.346, 6.828, 7.871], [1.585, 2.335, 8.571], [8.13, 5.674, 8.965], [1.67, 9.901, 13.652], [6.303, 10.33, 13.327], [5.877, 0.899, 12.158], [6.619, 6.899, 6.062], [8.673, 2.526, 10.916], [10.224, 2.306, 10.476], [7.228, 6.631, 11.312], [3.594, 10.123, 8.485], [2.75, 7.057, 6.225], [0.216, 5.766, 12.157], [5.963, 4.627, 10.206], [5.106, 9.773, 14.275], [6.418, 1.572, 5.484], [9.166, 7.465, 5.63], [8.599, 1.999, 12.418], [3.431, 10.082, 6.878], [10.021, 4.987, 6.119], [7.791, 7.989, 6.344], [2.642, 0.963, 6.514], [6.151, 4.342, 5.51], [6.517, 0.387, 7.829], [3.234, 7.125, 11.18], [0.068, 8.424, 12.286], [3.262, 9.733, 10.041], [4.828, 1.59, 11.136], [9.66, 3.036, 8.04], [7.411, 5.294, 10.387], [9.029, 7.041, 8.791], [10.364, 6.546, 6.26], [6.956, 3.012, 6.054], [6.589, 1.735, 8.714], [8.534, 3.008, 5.657], [9.867, 3.431, 6.465], [8.336, 4.121, 11.012], [7.207, 7.396, 12.763], [7.341, 9.453, 5.791], [6.29, 7.5, 24.398], [8.682, 9.248, 22.391], [3.482, 0.499, 24.345], [5.8, 3.998, 19.005], [5.961, 2.249, 22.587], [10.099, 0.495, 22.876], [6.289, 0.5, 24.398], [3.432, 9.25, 22.388], [0.653, 7.567, 19.136], [9.931, 2.301, 18.868], [2.071, 3.919, 20.3], [3.207, 2.169, 20.25], [0.572, 4.035, 18.989], [7.433, 9.248, 23.975], [9.836, 7.463, 20.735], [8.445, 2.29, 20.24], [4.848, 7.499, 22.871], [7.3, 4.039, 20.419], [3.178, 9.251, 20.275], [1.985, 1.888, 18.504], [0.804, 2.351, 14.668], [5.961, 5.748, 22.586], [3.432, 2.25, 22.389], [1.04, 0.496, 24.401], [3.432, 5.752, 22.389], [9.75, 9.196, 18.809], [8.73, 4.0, 24.35], [8.447, 5.757, 20.29], [2.185, 5.746, 23.976], [6.289, 4.0, 24.4], [0.71, 9.248, 22.588], [1.758, 9.262, 18.798], [7.435, 5.748, 23.976], [2.185, 2.247, 23.976], [7.334, 5.589, 15.6], [7.434, 2.248, 23.976], [1.04, 3.997, 24.404], [3.48, 3.999, 24.344], [7.299, 7.452, 20.54], [4.592, 7.555, 20.7], [8.682, 2.25, 22.392], [5.871, 7.488, 19.038], [3.438, 7.256, 15.859], [3.482, 7.499, 24.347], [10.097, 7.497, 22.876], [4.849, 4.0, 22.872], [4.583, 0.429, 20.651], [5.93, 7.576, 16.808], [2.087, 7.479, 20.571], [3.218, 5.744, 20.254], [0.71, 5.747, 22.589], [4.565, 3.995, 20.711], [1.845, 5.85, 18.624], [3.098, 4.749, 15.227], [0.709, 2.247, 22.591], [5.918, 0.536, 19.032], [9.703, 10.387, 14.265], [4.427, 9.131, 18.584], [1.041, 7.497, 24.401], [2.186, 9.246, 23.975], [10.098, 3.996, 22.877], [9.811, 0.483, 20.717], [8.731, 7.499, 24.351], [8.731, 0.498, 24.349], [7.331, 0.569, 20.51], [8.396, 9.252, 20.302], [4.849, 0.5, 22.873], [0.524, 0.425, 19.059], [5.96, 9.25, 22.585], [7.196, 5.864, 18.562], [8.682, 5.751, 22.391], [6.974, 9.246, 18.834], [5.729, 0.333, 16.949], [9.804, 5.777, 18.702], [1.631, 5.823, 16.086], [9.238, 1.835, 14.407], [4.585, 2.26, 18.779], [4.617, 5.774, 18.834], [5.238, 5.619, 15.271], [1.213, 3.844, 17.042], [4.482, 9.135, 16.249], [3.964, 1.941, 15.529], [5.718, 3.795, 14.399], [2.597, 10.125, 16.18], [2.017, 0.506, 20.565], [8.597, 6.657, 16.696], [8.094, 2.707, 15.88], [5.494, 4.109, 16.931], [9.996, 5.402, 15.887], [7.139, 0.816, 14.363], [6.014, 2.265, 15.845], [0.625, 7.566, 17.0], [7.07, 9.035, 12.668], [0.29, 0.602, 16.777], [0.676, 7.172, 14.398], [9.83, 4.079, 20.717], [2.039, 1.942, 16.291], [7.057, 2.254, 18.612], [0.507, 9.288, 15.461], [9.0, 8.492, 15.881]]}, "run_times": ["melt and quench of 2 cells with the learned potential PET-MAD, 64 runs (172 atoms): 2,159 to 5,336 s each on 4 vCPUs (AMD EPYC, Intel Xeon).", "r²SCAN relaxation, 128 runs (172 atoms): 265 to 5,356 s each on 16 vCPUs (AMD EPYC, Intel Xeon).", "HSE06 single point, 4 runs (172 atoms): 489 to 1,378 s each on 16 vCPUs (AMD EPYC, Intel Xeon)."]}